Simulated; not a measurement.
{"formula": "PdPtZn3Sn2", "space_group": "P6_3/mmc", "property": "Mössbauer parameters", "of": {"nucleus": "119Sn"}, "method": {"name": "r²SCAN", "program": "dft", "known_error": "In our tests its isomer shifts missed 27 measured ones by 0.12 mm/s on average, and its splittings were typically a quarter off, and too large for tin(II)."}, "notes": ["The parameters are for atoms at rest. Velocities are for the γ ray of 23.87 keV. The splitting has the sign of eQVzz, for the excited level's tabulated quadrupole moment Q of −132 mb (Stone, IAEA, INDC(NDS)-0833, 2021).", "The isomer shift is against CaSnO₃ or SnO₂, from the density at the nucleus by a straight line that is fitted to the measured shifts of 27 sites. How well it ranks similar crystals hasn't been tested.", "Spin–orbit coupling is left out, which can move the gradients at and beside Pt and Sn. In our tests it moved some heavy elements' by next to nothing, and Bi's in Bi₂Se₃ by over half.", "The remaining notes are on the crystal's structure and ground state.", "r²SCAN puts grey tin, the reference for Sn, about 0.1 eV per atom too far below white tin, the metal (against the real difference in Mehl et al., arXiv:2010.07168). So a metal's formation energy can be about 0.1 eV too high for each Sn atom, as our fit to measured intermetallics also finds, with a wide scatter. That changes its energy above the hull only where elemental Sn is a competing phase."], "structure": {"cell": {"a": 4.335, "c": 15.599}, "sites": [["Pd", "2a", 0, 0, 0], ["Pt", "2c", "1/3", "2/3", 0.25], ["Zn", "2d", "1/3", "2/3", 0.75], ["Zn", "4e", 0, 0, 0.1687], ["Sn", "4f", "1/3", "2/3", 0.0729]], "relaxed_in": "r²SCAN", "starting_structure": "a calculated one, made by putting other elements into a structure from the Materials Project or the Crystallography Open Database and relaxing it with the learned potential PET-OMat"}, "values": {"sites": {"Sn": {"isomer_shift_mm_per_s": 1.92, "quadrupole_splitting_mm_per_s": 0.17, "Vzz_1e21_V_per_m2": -2.04, "asymmetry": 0, "Vzz_axis": "along c (towards a neighbouring Pt)"}}}, "ground_state": {"method": "r²SCAN", "program": "dft", "energy_above_hull_meV_per_atom": 9, "magnetic_order": "none"}, "notes_on_the_results": {"notes": ["At Sn, a coarser mesh of k-points changes the quadrupole splitting by 0.01 mm/s.", "By Löwdin's projections, Sn's valence shell holds 1.56 s and 2.96 p electrons, of which the p orbital along the axis of Vzz holds 1.00 electrons, and the two across it 0.98 each on average. These counts move charge from anions to cations, so they compare only between sites with like neighbours, and to about 0.03 electron. In our tests an imbalance of under 0.2 electron followed the gradient poorly. In a few test crystals an s electron was worth about +3.6 mm/s of shift, and a p electron −0.4."]}, "run_times": {"this_property": ["r²SCAN single point with electric field gradients (14 atoms, 900 k-points): 15 s on 16 vCPUs (AMD EPYC).", "r²SCAN single point with electric field gradients (14 atoms, 576 k-points): 30 s on 4 vCPUs (AMD EPYC).", "r²SCAN single point (14 atoms, 576 k-points): 47 s on 4 vCPUs (AMD EPYC).", "Together these used 9.1 vCPU-minutes."]}}